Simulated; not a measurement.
{"formula": "K3I2Br", "space_group": "P-3m1", "property": "refractive index and optical absorption", "method": {"name": "r²SCAN+rVV10 by independent particles, moved to HSE06's gap, without excitons, local fields, phonons or spin–orbit coupling", "program": "dft", "known_error": "In our tests on 54 crystals with direct gaps over 1.2 eV, it missed the refractive index measured below the gap by 3% on average, while Abbe numbers were about a quarter too high, and absorption near the edge was often only half the measured."}, "notes": ["If p, d or f levels of I form a band edge, spin–orbit coupling mixes them, which can shrink the spread between polarisations.", "The onsets rest on HSE06's gap, which is too narrow in such halides, and leave out excitons, which lower a real edge and so take back part of that error. In our tests on five, that gap lay from 1.5 eV under the measured edge of absorption to 0.3 above it.", "The remaining notes are on the crystal's structure and ground state.", "The gap of a halide in r²SCAN+rVV10 is typically 25 to 35% too narrow, by our tests.", "With spin–orbit coupling a gap in r²SCAN+rVV10 is usually too narrow, so it needn't be nearer the real one than the gap without."], "caution": "Some of these results are doubtful; see the notes after them.", "structure": {"cell": {"a": 4.842, "c": 11.87}, "sites": [["K", "1a", 0, 0, 0], ["K", "2d", "1/3", "2/3", 0.3495], ["I", "2d", "1/3", "2/3", 0.8252], ["Br", "1b", 0, 0, 0.5]], "relaxed_in": "r²SCAN+rVV10", "starting_structure": "a calculated one from the Materials Project"}, "values": {"refractive_index_at_long_wavelengths": 1.69, "electronic_permittivity": 2.87, "refractive_index_at_589_nm": 1.73, "birefringence_at_long_wavelengths": 0.002, "birefringence_at_589_nm": 0.003, "abbe_number": 30, "onset_of_direct_absorption_at_1_per_μm_eV": 4.99, "onset_above_band_gap_eV": 0.05, "onset_of_direct_absorption_at_10_per_μm_eV": 6.11, "direct_absorption_at_589_nm_per_μm": 0, "efficiency_of_an_ideal_solar_cell_0.5_μm_thick_by_direct_absorption_percent": 0.0}, "ground_state": {"method": "r²SCAN+rVV10", "program": "dft", "energy_above_hull_meV_per_atom": 5, "magnetic_order": "none"}, "notes_on_the_results": {"notes": ["Every transition is moved up by 0.49 eV, which makes the least direct gap 4.94 eV, as in HSE06. That is also its band gap.", "The transition across r²SCAN+rVV10's least direct gap, at Γ, is allowed: its Kane energy 2|p|²/m is 3.59 eV, as a mean over polarisations (5.4 across c and 0.00 along c). That is summed over the 2 transitions within about 0.03 eV of the lowest.", "Some polarisation reaches 1 per μm at 4.97 eV, and at 5.16 eV all of them do, a spread of 0.19 eV. By axis, it is first reached at 4.97 eV across c and 5.16 eV along c.", "Up to 12 eV, the mean ε₂, smoothed by 0.1 eV, has peaks of 5.2 at 7.1 eV and 5.3 at 9.2 eV.", "Spin–orbit coupling, which is left out, narrows the least direct gap by 0.34 eV, and may move the onsets by as much."]}, "run_times": {"this_property": ["HSE06 single point with band energies (6 atoms, 36 k-points, bands at 2 k-points): 8 s on 16 vCPUs (AMD EPYC).", "r²SCAN+rVV10 single point with independent-particle optics (6 atoms, 72 k-points, 75 bands, k·p interpolation between the k-points): 23 s on 4 vCPUs (Intel Xeon).", "r²SCAN+rVV10 single point with independent-particle optics (6 atoms, 72 k-points, 1 k-point for the optics, 19 empty bands): 12 s on 4 vCPUs (Intel Xeon).", "Together these used 4.5 vCPU-minutes."]}}